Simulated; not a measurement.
{"formula": "RbMg(NH)(NH2)", "space_group": "Pnma", "property": "electric field gradients and quadrupole couplings", "method": {"name": "r²SCAN+rVV10", "program": "dft", "known_error": "In our tests on 74 crystals, 83 quadrupole couplings of various elements lay typically 10% from the measured ones, and within 25% four times in five, though small ones can be far off."}, "notes": ["The gradients are for atoms at rest. Vzz is the tensor's principal value of largest size. A coupling is the size of eQVzz/h, for the isotope's tabulated quadrupole moment Q (Stone, IAEA, INDC(NDS)-0833, 2021). A site's number counts its element's sites in the structure's order.", "Our tests had no ²H, and no ¹⁴N in a molecule. Where water or a CH₃, NH₃ or NH₄ group turns, a measured coupling is an average, and can be far smaller.", "The remaining notes are on the crystal's structure and ground state.", "The gap in r²SCAN+rVV10 is typically 20 to 30% too narrow, by our tests."], "caution": "Some of these results are doubtful; see the notes after them.", "values": {"sites": {"Rb": {"Vzz_1e21_V_per_m2": -5.96, "asymmetry": 0.19, "isotope": "87Rb", "quadrupole_coupling_size_MHz": 19.2, "highest_NQR_line_MHz": 9.68}, "Mg": {"Vzz_1e21_V_per_m2": 1.37, "asymmetry": 0.44, "isotope": "25Mg", "quadrupole_coupling_size_MHz": 6.58, "highest_NQR_line_MHz": 1.9}, "N1": {"Vzz_1e21_V_per_m2": -7.2, "asymmetry": 0.84, "Vzz_axis": "at 89° to the line to its nearest atom, an H", "isotope": "14N", "quadrupole_coupling_size_MHz": 3.56, "highest_NQR_line_MHz": 3.42}, "N2": {"Vzz_1e21_V_per_m2": 6.18, "asymmetry": 0.0, "Vzz_axis": "towards a neighbouring H", "isotope": "14N", "quadrupole_coupling_size_MHz": 3.05, "highest_NQR_line_MHz": 2.29}, "H1": {"Vzz_1e21_V_per_m2": 4.07, "asymmetry": 0.01, "isotope": "2H", "quadrupole_coupling_size_MHz": 0.281, "highest_NQR_line_MHz": 0.211}, "H2": {"Vzz_1e21_V_per_m2": 3.89, "asymmetry": 0.11, "isotope": "2H", "quadrupole_coupling_size_MHz": 0.269, "highest_NQR_line_MHz": 0.209}}}, "structure": {"cell": {"a": 9.352, "b": 3.695, "c": 9.988}, "sites": [["Rb", "4c", 0.1799, 0.25, 0.1229], ["Mg", "4c", 0.4802, 0.25, 0.8938], ["N", "4c", 0.0586, 0.25, 0.8017], ["N", "4c", 0.1147, 0.25, 0.4388], ["H", "4c", 0.2225, 0.25, 0.4232], ["H", "8d", 0.1196, 0.0351, 0.8308]], "relaxed_in": "r²SCAN+rVV10", "starting_structure": "a calculated one from the Open Quantum Materials Database"}, "ground_state": {"method": "r²SCAN+rVV10", "program": "dft", "energy_above_hull_meV_per_atom": 0, "magnetic_order": "none"}, "notes_on_the_results": {"notes": ["By Löwdin's projections, N1's p orbital along the axis of Vzz holds 1.84 electrons, and the two across it 1.40 each on average; N2's p orbital along the axis of Vzz holds 1.36 electrons, and the two across it 1.77 each on average. These counts move charge from anions to cations, so they compare only between sites with like neighbours, and to about 0.03 electron. In our tests such counts followed large changes of a gradient, but not always those of about 10%.", "Where the asymmetry is near 1, Vzz's sign and axis say little."]}, "run_times": {"this_property": ["r²SCAN+rVV10 single point with electric field gradients (28 atoms, 126 k-points): 8 s on 16 vCPUs (Intel Xeon).", "r²SCAN+rVV10 single point (28 atoms, 126 k-points): 18 s on 16 vCPUs (Intel Xeon).", "Together these used 6.9 vCPU-minutes."]}}